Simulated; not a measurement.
{"formula": "AlF3", "space_group": "R-3c", "property": "point defect", "of": {"defect": "interstitial Mo"}, "method": {"name": "r²SCAN supercell at one k-point, searched from several starting structures in PBEsol, corrected for its size, and set against HSE06's band edges", "program": "VASP 6.6.1, with our DFT code for the band edges and the permittivity, and pydefect 0.10.1 for the correction", "known_error": "Twenty-nine levels of Ti to Cu, nearly all in tetrahedral semiconductors, were 0.2 eV from measured ones on average, but both in gaps of over 3.5 eV were 0.8 too high; formation energies were 0.5 eV off for Schottky and Frenkel pairs, nearly all in halides, and a like calculation of neutral oxygen vacancies was 0.8 eV off; those tests had no 4d or 5d guest."}, "notes": ["Charges from +6 to −4 were calculated, in a supercell of 64 atoms whose images lie 9.8 Å apart. There, at one mean-value k-point, away from Γ, VASP relaxed 39 defect structures with PBEsol, and then, with r²SCAN, the best at each charge that the defect held. A relaxation stops, often at its first step in the second functional, once it is predicted to gain under 4 meV more in the first or 8 meV in the second, and that gain is counted. One that runs out of steps may have up to 50 meV left. The size correction (after Kumagai and Oba) uses a static permittivity of 4.7 to 4.9 by axis.", "Each charge's spin was chosen at a k-point that splits degenerate levels, and in PBEsol unless another came close there, so a higher one may be the true one. Only its likeliest places were calculated, so a lower one may have been missed. Only the nearest neighbours are listed, so longer bonds may be left out.", "The remaining notes are on the crystal's structure and ground state.", "The gap of a halide in r²SCAN is typically 25 to 35% too narrow, by our tests."], "caution": "Some of these results are doubtful; see the notes after them.", "structure": {"cell": {"a": 4.884, "c": 12.482}, "sites": [["Al", "6b", 0, 0, 0], ["F", "18e", 0.4136, 0, 0.25]], "relaxed_in": "r²SCAN", "starting_structure": "a measured one from the Crystallography Open Database"}, "values": {"stable_charges": null, "transition_levels": null, "formation_energy_with_fermi_level_at_valence_band_top_eV": null, "formation_energy_with_fermi_level_in_mid_gap_eV": null}, "ground_state": {"method": "r²SCAN", "program": "our DFT code", "energy_above_hull_meV_per_atom": 0, "magnetic_order": "none"}, "notes_on_the_results": {"notes": ["The band edges are HSE06's, by our DFT code, 10.5 eV apart. Aligned by the mean electrostatic potential, HSE06's valence-band top lies 1.17 eV below r²SCAN's, and its conduction-band bottom 0.26 eV above r²SCAN's, whose gap is 9.08 eV with the supercell's settings. Unless it is said below, a deep level stays put while those edges move, so its depth changes by that edge's shift.", "The defect's levels aren't settled, since at a charge of +5 a run didn't finish or didn't settle.", "The study goes on without counting those runs of the defect, so none of the numbers below is settled. As the Fermi level rises through the gap, the defect's charge goes from +4 to +3, then +2, then +1, then 0, then −1, then −3. (+4/+3) lies 1.70 eV above the valence-band top and 8.81 eV below the conduction-band bottom. (+3/+2) lies 3.30 eV above the valence-band top and 7.21 eV below the conduction-band bottom. (+2/+1) lies 6.46 eV above the valence-band top and 4.05 eV below the conduction-band bottom. (+1/0) lies 7.86 eV above the valence-band top and 2.65 eV below the conduction-band bottom. (0/−1) lies 9.00 eV above the valence-band top and 1.51 eV below the conduction-band bottom. (−1/−3) lies 10.30 eV above the valence-band top and 0.21 eV below the conduction-band bottom. It takes more than one electron at once, but there the charge −2 lies 0.05 eV higher, so near that a negative U isn't shown.", "At a charge of +4, with two unpaired electrons and 93% of the atoms' spin on one Mo, it has 7 F at 1.97 to 2.19 Å. At a charge of +3, with one unpaired electron and 92% of the atoms' spin on one Mo, it has 6 F at 2.08 Å. At a charge of +2, with two unpaired electrons and 93% of the atoms' spin on one Mo, it has 6 F at 2.07 to 2.15 Å and 1 Al at 2.47 Å. At a charge of +1, with one unpaired electron and 94% of the atoms' spin on one Mo, it has 6 F at 2.13 to 2.23 Å and 1 Al at 2.40 Å. At a charge of 0, with two unpaired electrons and 92% of the atoms' spin on one Mo, it has 4 F at 2.05 to 2.18 Å and 2 Al at 2.48 Å, and one F atom has moved 1.2 Å away from it.", "Formation energy, not settled: 6.22 eV with the Fermi level in mid-gap (−9.29 eV at the valence-band top and 8.10 eV at the conduction-band bottom), under the conditions of growth that favour the defect most, with a chemical potential, counted from the element at 0 K, of 0.00 eV for Mo, in equilibrium with elemental Mo. Where the energy is below zero, the defect would form until it had moved the Fermi level.", "At a charge of +1 the defect can capture a hole from the valence-band top, which frees 6.46 eV. Its luminescence isn't settled, since its levels aren't, so these numbers are only for information. The atoms then move, by 1.5 amu^½ Å in mass-weighted distance, and give 1.38 eV to phonons, so the emission peaks at 5.08 eV. Of that relaxation, 0.67 eV is the correction for the cell's size, mostly for the ions' polarisation beyond it. The motion and its forces are only those within the cell. By the forces that set off that motion, the phonons' mean energy is 71 meV, and so the Huang–Rhys factor is 19. That makes the band 0.74 eV wide at half its height in the cold, and 0.79 eV at 300 K. The two states' parabolas cross 4.7 eV up, which is the classical barrier to capture without light. Any error in HSE06's gap passes into these energies.", "At a charge of +5 at least one starting structure didn't settle, or rearranged the whole cell, and is left out. Where Mo has a partly filled d or f shell, its levels are less sure, since r²SCAN misplaces such a shell. That near the conduction-band bottom, and at so high a charge, (−1/−3) may not lie in the gap at all, given the error of the correction for the cell's size.", "No functional gave this defect settled charges or levels, so there are none to compare."]}, "run_times": {"this_property": ["Our DFT code, r²SCAN single point (8 atoms, 5×5×5 k-mesh): 4 s on 4 vCPUs (AMD EPYC).", "Our DFT code, HSE06 single point with band energies (8 atoms, 4×4×4 k-mesh, bands at 1 k-point): 8 s on 16 vCPUs (AMD EPYC).", "Our DFT code, r²SCAN single point with band energies (8 atoms, 6×6×6 k-mesh, bands at 4 k-points): 4 s on 4 vCPUs (AMD EPYC).", "Our DFT code, r²SCAN DFPT Γ-point phonons, permittivity and Born charges with their ground state (8 atoms, 5×5×5 k-mesh, further k-points of its own for the field's response): 8 s on 16 vCPUs (AMD EPYC).", "pydefect, finite-size charge corrections, 45 runs: 1 to 4 s each on 4 vCPUs (AMD EPYC), summing to 1.9 min.", "Its runs, timed or not, include those on the perfect crystal, and any on an element, but not those behind its hull of competing phases."]}}